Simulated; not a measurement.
{"formula": "CaAg3Te3", "space_group": "R-3", "property": "optical response and colour of a metal", "method": {"name": "r²SCAN+rVV10", "program": "dft", "known_error": "In our tests on 21 metals, its reflectance near 633 nm missed the measured one by 4 percentage points in the median, but by 19 to 28 in copper, TiN and AuAl₂, and in an earlier test by 38 in VN."}, "notes": ["The spectrum is that of independent particles, without local fields or spin–orbit coupling. The free electrons' damping isn't calculated, but taken as 0.1 eV. The transitions between bands are smeared by 0.1 eV, and their lifetimes, which would smooth peaks and dips, are left out.", "A reflectance is a flat surface's at normal incidence, and the colour is that of its mirror reflection in daylight. They and ε are means over polarisations. The film is free-standing and has that mean ε, and the sunlight is AM1.5G. The sphere is far smaller than the wavelength, and a value for a range is a mean over photon energy. The dip is the lowest clear local minimum from 390 to 750 nm, and its place is only rough.", "r²SCAN+rVV10 puts the filled d bands of Ag too high, so any transitions from them begin too low, in a true metal by some tenths of an eV.", "The lowest plasmon is taken as the first energy at which ε₁ rises through zero with an ε₂ under 2, or under 5 if that zero is sharp. The strongest peak of energy loss can lie far higher. Over 8 eV ε₁ often grazes zero, so the plasmon can be many eV wide, and another zero could have counted. Its energy hasn't been tested against measurement."], "values": {"unscreened_plasma_energy_of_free_electrons_eV": 2.53, "least_unscreened_plasma_energy_over_polarisations_eV": 2.46, "polarisation_of_plasmon_and_onset": "none, as they are those of the mean ε", "lowest_plasmon_eV": 13.19, "interband_onset_eV": null, "reflectance_percent": {"450 nm": 25, "550 nm": 17, "633 nm": 11, "650 nm": 10}, "permittivity_at_633_nm": {"ε1": 4.1, "ε2": 0.3}, "dip_in_reflectance": {"wavelength_nm": 700, "reflectance_percent": 7}, "interband_ε2": {"0.5 eV": 22, "0.75 eV": 11, "1 eV": 6.1, "1.25 eV": 3.7, "1.5 eV": 1.8, "2 eV": 0.18, "3 eV": 0.59, "5 eV": 9.2}, "colour_CIELAB": {"L*": 48, "a*": -3, "b*": -15, "C*": 15}, "sunlight_absorbed_by_an_opaque_piece_percent": 71, "daylight_through_a_10_nm_film_percent": 91, "width_of_hyperbolic_range_eV": 0.0, "absorption_of_a_small_sphere_in_water_um2_per_um3": {"400 to 700 nm": 0.77, "700 to 1350 nm": 18}, "mean_interband_ε2_from_800_to_2500_nm": 7.9}, "structure": {"cell": {"a": 7.736, "c": 22.197}, "sites": [["Ag", "18f", -0.0004, 0.3541, 0.129], ["Ca", "6c", 0, 0, 0.3336], ["Te", "18f", 0.0003, 0.3172, 0.9234]], "relaxed_in": "r²SCAN+rVV10", "starting_structure": "a calculated one from the Alexandria database"}, "ground_state": {"method": "r²SCAN+rVV10", "program": "dft", "energy_above_hull_meV_per_atom": 71, "magnetic_order": "none"}, "notes_on_the_results": {"notes": ["The free electrons' plasma energy is 2.53 eV (2.5 across c and 2.7 along c). The mean ε₁ first rises through zero at 1.43 eV, but with an ε₂ of 2.4 that is too damped to count as a plasmon. With such a loss a zero counts only if its width is under a fifth of its energy, and this one's width is 0.47 eV. The lowest zero that is sharp, or has little loss, is the plasmon at 13.19 eV.", "Up to 8 eV, the mean ε₂ of the transitions between bands has a local peak of 14 at 3.8 eV. It is already over 1 at 0.3 eV, the lowest energy that is looked at, so no onset is given. But it falls under 1 higher up. Counting only energies below 5 eV, it stays there longest from 1.71 eV, and that stretch ends at 3.04 eV. A clear window, in which it stays under 1 just above the plasmon, is looked for only where the plasmon lies under 5 eV.", "At 633 nm, depending on the polarisation, it reflects 9% across c and 15% along c, a contrast of 6 points.", "Between 0.5 and 5 eV, a small sphere of it in water absorbs with its most prominent peak at 1.29 eV, where its cross-section for each volume is 29 μm² per μm³ and ε is −2.0 + 3.7i for the polarisation that absorbs most. By 5 eV that cross-section has risen further, to 47. The sphere's plasmon needs ε₁ near −3.5 and a small ε₂.", "From 7.09 eV to 7.46 eV, ε₁ is negative for one polarisation and positive for another, and that is the widest of several such stretches. But to count as hyperbolic it has to be larger in size than ε₂ in both, and no such range is 0.05 eV wide. Within that stretch it comes nearest at 7.36 eV, where ε is 0.25 + 4.6i across c and −0.29 + 3.6i along c."]}, "run_times": {"this_property": ["r²SCAN+rVV10 single point with independent-particle optics (14 atoms, 196 k-points, 231 bands, k·p interpolation between the k-points): 91 s on 16 vCPUs (AMD EPYC)."]}}